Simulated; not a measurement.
{"formula": "ErZrSb", "space_group": "I4/mmm", "property": "magnetic moments under pressure", "method": {"name": "r²SCAN, from cells of slightly less and more volume with the shape and atoms relaxed, at 0 K", "program": "our DFT code", "known_error": "In our tests of r²SCAN on three strongly magnetic metals, the net moment's fall with pressure was within 12% of the measured one in two of them, but three times too small in YFe₂, and in 29 crystals whose d ln m/d ln V was 1 or more, another meta-GGA found no magnetic order in half, and typically differed by a factor of two in the rest; none of those tests used our PAW files with 4f in the core."}, "notes": ["The values leave out spin–orbit coupling.", "The remaining notes are on the crystal's structure and ground state.", "Er is calculated as trivalent, with its 4f electrons held in the core, so their moment and levels are left out. Its PAW file is pslibrary's, regenerated with an added f projector that was set by agreement with VASP.", "The ground state's values with spin–orbit coupling are our DFT code's without it, plus the changes that VASP finds in r²SCAN, since our DFT code can't add it with our PAW files that hold 4f electrons in the core."], "caution": "The crystal's structure or ground state is in some doubt; see the notes after the results.", "structure": {"cell": {"a": 4.252, "c": 16.484}, "sites": [["Er", "4e", 0, 0, 0.1761], ["Zr", "4c", 0, 0.5, 0], ["Sb", "4e", 0, 0, 0.3655]], "relaxed_in": "r²SCAN", "starting_structure": "a calculated one from the Materials Project"}, "values": {"log_moment_slope_with_log_volume": 8.39, "hydrostatic_bulk_modulus_GPa": 83.1}, "ground_state": {"method": "r²SCAN", "program": "our DFT code", "energy_above_hull_meV_per_atom": 0, "magnetic_order_without_4f_moments": "ferromagnetic", "kind_of_order_is_decided_in_this_method": false}, "notes_on_the_results": {"notes": ["With 2% less and more volume (steps of 0.02 in ln V), and the shape and atoms relaxed, in the same magnetic order, the pressure changes by +1.73 and −1.59 GPa, which is a bulk modulus of 83.1 GPa. Each 1% of volume changes a by 0.37% and c by 0.26%.", "The integral of the spin density's size, which is 0.07 μB per atom, changes by −14.38% when squeezed and by +19.17% when stretched, so d ln m/d ln V is 8.39. The net moment changes by −0.027 and +0.036 μB per formula unit.", "The remaining notes are on the crystal's structure and ground state.", "The magnetic order is undecided, since the lowest states are too close to rank with confidence. DFT often gives a metal weak moments, outside its 4f shells, that the real one lacks, so this one's may not be real."]}, "run_times": {"this_property": ["Our DFT code, r²SCAN relaxation in a fixed cell, 5 runs (6 atoms, 576 k-points, spin-polarised): from 21 s to 31 s (both of those: 3 steps) on 16 vCPUs (AMD EPYC), summing to 2.2 min."]}}